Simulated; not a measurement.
{"formula": "Ag2SnSeS2", "space_group": "Cmc2_1", "property": "Seebeck coefficient against doping and temperature", "of": {"carriers": "holes"}, "method": {"name": "Boltzmann equation at a constant relaxation time, on r²SCAN's bands with spin–orbit coupling and without rVV10", "program": "The DFT code and BoltzTraP2 26.3.1", "known_error": "In our tests on 18 doped crystals with gaps under 1 eV in r²SCAN, it missed 76 measured coefficients by 24 μV/K in the median, and nine in ten by under 100."}, "notes": ["BoltzTraP2 interpolated the bands from 200 k-points that symmetry leaves distinct, and misses further points near the edges by about 1 meV.", "The undoped values hang on the gap, and the coefficient above all on the assumption that electrons and holes have the same relaxation time. At 300 K they hold only for a perfect crystal, since a real one's defects can outnumber so few carriers. At 300 K the coefficient can be tens of μV/K off, since the sums count no state over 18 kT from the Fermi level.", "Each mass is that of one parabolic band with as many holes and the same conductivity or Seebeck coefficient. Those are of the holes alone, and count the undoped crystal's own among them.", "The values without an axis are for grains of all orientations side by side.", "While one sign of carrier conducts, the coefficient depends on how the relaxation time changes with energy, and not on its length. The second set of values has scattering in proportion to the density of states, which in doped crystals missed measurements by more, nearly always falling short, and sometimes had the wrong sign.", "The highest power factor is sought among the dopings of 10¹⁷ to 10²¹ per cm³ that give the coefficient the carriers' own sign, and leave the Fermi level within 0.5 eV of the gap.", "Doping only moves the Fermi level in the static crystal's bands, which is crude at 10²¹ per cm³. Phonon drag and polarons are left out, and whether the crystal can be so doped or so heated isn't calculated.", "The remaining notes are on the crystal's structure and ground state.", "r²SCAN+rVV10 puts Cu's and Ag's filled d levels too high, so such a compound's gap is typically 0.6 to 1.1 eV too narrow, and can close."], "caution": "Some of these results are doubtful; see the notes after them.", "values": {"net_doping_per_cm3": [1e+18, 1e+19, 1e+20, 1e+21], "seebeck_coefficient_microvolt_per_K": {"300 K": [621, 425, 241, 86], "600 K": [45, 501, 324, 139], "900 K": [-171, 106, 355, 173]}, "seebeck_coefficient_with_scattering_by_density_of_states_microvolt_per_K": {"300 K": [489, 299, 143, 68], "600 K": [-398, -229, 238, 106], "900 K": [-206, -279, -131, 128]}, "seebeck_coefficient_by_axis_microvolt_per_K": {"a": {"300 K": [628, 431, 239, 74], "600 K": [-186, 465, 313, 128], "900 K": [-237, -96, 333, 171]}, "b": {"300 K": [639, 441, 249, 88], "600 K": [79, 506, 326, 138], "900 K": [-160, 129, 352, 166]}, "c": {"300 K": [610, 414, 237, 86], "600 K": [116, 505, 325, 142], "900 K": [-142, 165, 361, 177]}}, "conductivity_over_relaxation_time_1e18_per_ohm_m_s": {"300 K": [0.022, 0.22, 2.1, 18], "600 K": [0.049, 0.19, 1.9, 17], "900 K": [0.53, 0.36, 1.7, 16]}, "conductivity_over_relaxation_time_by_axis_1e18_per_ohm_m_s": {"a": {"300 K": [0.0076, 0.076, 0.75, 6.0], "600 K": [0.029, 0.065, 0.62, 5.3], "900 K": [0.39, 0.2, 0.55, 4.8]}, "b": {"300 K": [0.021, 0.21, 2.1, 19], "600 K": [0.046, 0.19, 1.9, 17], "900 K": [0.48, 0.35, 1.7, 16]}, "c": {"300 K": [0.038, 0.38, 3.5, 30], "600 K": [0.071, 0.32, 3.1, 28], "900 K": [0.71, 0.54, 2.8, 26]}}, "undoped_seebeck_coefficient_microvolt_per_K": {"300 K": -602, "600 K": -284, "900 K": -186}, "undoped_seebeck_coefficient_with_scattering_by_density_of_states_microvolt_per_K": {"300 K": -699, "600 K": -315, "900 K": -195}, "undoped_seebeck_coefficient_by_axis_microvolt_per_K": {"a": {"300 K": -690, "600 K": -343, "900 K": -238}, "b": {"300 K": -595, "600 K": -273, "900 K": -177}, "c": {"300 K": -558, "600 K": -258, "900 K": -163}}, "undoped_conductivity_over_relaxation_time_1e18_per_ohm_m_s": {"300 K": 0.00038, "600 K": 0.085, "900 K": 0.58}, "undoped_conductivity_over_relaxation_time_by_axis_1e18_per_ohm_m_s": {"a": {"300 K": 0.00029, "600 K": 0.064, "900 K": 0.44}, "b": {"300 K": 0.00034, "600 K": 0.077, "900 K": 0.53}, "c": {"300 K": 0.00052, "600 K": 0.11, "900 K": 0.78}}, "undoped_carriers_of_each_sign_per_cm3": {"300 K": 1400000000000000.0, "600 K": 3.9e+17, "900 K": 3.3e+18}, "fermi_level_below_the_valence_band_top_eV": {"300 K": [-0.11, -0.05, 0.02, 0.12], "600 K": [-0.29, -0.17, -0.05, 0.1], "900 K": [-0.39, -0.31, -0.14, 0.07]}, "conductivity_mass_in_electron_masses": {"300 K": [1.3, 1.3, 1.3, 1.5], "600 K": [1.5, 1.5, 1.5, 1.7], "900 K": [1.7, 1.7, 1.7, 1.8]}, "seebeck_mass_in_electron_masses": {"300 K": [2.7, 2.7, 2.9, 3.0], "600 K": [2.9, 2.9, 2.9, 2.7], "900 K": [2.7, 2.7, 2.7, 2.5]}, "highest_power_factor_over_relaxation_time_1e10_W_per_m_K2_s": {"300 K": 16, "600 K": 34, "900 K": 46}, "doping_at_that_power_factor_per_cm3": {"300 K": 4e+20, "600 K": 7e+20, "900 K": 1e+21}, "seebeck_coefficient_at_that_power_factor_microvolt_per_K": {"300 K": 144, "600 K": 166, "900 K": 176}, "gap_of_these_bands_eV": 0.44}, "structure": {"cell": {"a": 12.276, "b": 7.176, "c": 6.844}, "sites": [["Ag", "8b", 0.174, 0.1447, 0], ["Sn", "4a", 0, 0.3287, 0.4623], ["Se", "4a", 0, 0.3275, 0.8449], ["S", "8b", 0.164, 0.1797, 0.3644]], "relaxed_in": "r²SCAN+rVV10", "starting_structure": "a calculated one from the Alexandria database"}, "ground_state": {"method": "r²SCAN+rVV10", "program": "dft", "energy_above_hull_meV_per_atom": 40, "magnetic_order": "none"}, "notes_on_the_results": {"notes": ["The undoped crystal's own electrons and holes change the coefficient by 10 μV/K or more up to 10¹⁹ per cm³ at 600 K and up to 10²⁰ at 900 K, and the second set's often at heavier doping and lower temperature too. Those values, of which some even have their sign reversed, hang on the gap, and on giving electrons and holes the same relaxation time. r²SCAN usually makes a gap too narrow. HSE06 gives these bands a gap of 1.04 eV.", "The bands have a gap of 0.44 eV, against a gap of 0.46 eV without spin–orbit coupling.", "Within 0.3 eV of their top, the valence bands have maxima at Γ (one valley), at Γ (one valley, 0.03 eV lower), at a point near k = (1, 0.23, 0) (2 valleys, with one spin, 0.03 eV lower), at a point near k = (0.98, 0.25, 0) (2 valleys, with one spin, 0.05 eV lower) and further off at other points. Here k is in the reciprocal axes of the conventional cell. Valleys with a barrier of under 15 meV between them count as one. Where the coupling parts the spins, a valley that is named for a point may lie beside it."]}, "run_times": {"this_property": ["r²SCAN single point, 2 runs (12 atoms): 15 s (36 k-points) and 34 s (128 k-points) on 4 vCPUs (AMD EPYC).", "r²SCAN single point with band energies (12 atoms, 96 k-points, bands at 92 k-points): 16 s on 16 vCPUs (AMD EPYC).", "r²SCAN single point with band energies (12 atoms, 96 k-points, bands at 4 k-points): 20 s on 4 vCPUs (AMD EPYC).", "r²SCAN+SOC single point with band energies, 4 runs (12 atoms, 72 k-points): from 32 s (bands at 25 k-points) to 86 s (bands at 105 k-points) on 16 vCPUs (AMD EPYC), summing to 4.0 min.", "BoltzTraP2, band interpolation and Boltzmann transport (12 atoms, 16 bands, 200 irreducible k-points): 11 s on 4 vCPUs (AMD EPYC).", "BoltzTraP2, band interpolation and search for valleys (12 atoms, 16 bands, 200 irreducible k-points): 8 s on 4 vCPUs (AMD EPYC).", "Together these used 74 vCPU-minutes."]}}